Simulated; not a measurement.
{"formula": "Rb2CaSi4O10", "space_group": "P-1", "property": "spin–orbit splittings at the band edges", "method": {"name": "r²SCAN with spin–orbit coupling", "program": "dft", "known_error": "In our tests on 11 semiconductors with no atom heavier than tellurium, r²SCAN's split-off energies were typically 5% under the measured ones (in Carrier and Wei, arXiv:cond-mat/0403409), while its gaps are usually too narrow, and its spin splittings have had only one test against measurement (Sakano et al., arXiv:1205.3005)."}, "notes": ["The bands, and so the gap, were made self-consistent with spin–orbit coupling, with no atom moved.", "The crystal has an inversion, which with time reversal keeps every level twofold, so no band's spins are split.", "Coordinates of k are in the reciprocal axes of the conventional cell.", "The remaining notes are on the crystal's structure and ground state.", "The gap in r²SCAN is typically 20 to 30% too narrow, by our tests."], "structure": {"cell": {"a": 7.138, "b": 8.611, "c": 10.363, "alpha": 106.23, "beta": 100.26, "gamma": 110.84}, "sites": [["Rb", "2i", 0.1541, 0.3214, 0.4944], ["Rb", "2i", 0.2078, 0.656, 0.924], ["Ca", "2i", 0.2471, 0.1963, 0.0908], ["Si", "2i", 0.123, 0.8875, 0.2431], ["Si", "2i", 0.2978, 0.6246, 0.3076], ["Si", "2i", 0.3096, 0.1396, 0.7512], ["Si", "2i", 0.4273, 0.822, 0.6366], ["O", "2i", 0.0706, 0.1245, 0.6892], ["O", "2i", 0.0812, 0.9133, 0.096], ["O", "2i", 0.1547, 0.7036, 0.2257], ["O", "2i", 0.193, 0.414, 0.2342], ["O", "2i", 0.2947, 0.9418, 0.6674], ["O", "2i", 0.2984, 0.6814, 0.4725], ["O", "2i", 0.3357, 0.0531, 0.3632], ["O", "2i", 0.3866, 0.2026, 0.9167], ["O", "2i", 0.4381, 0.7195, 0.7402], ["O", "2i", 0.4591, 0.2797, 0.6921]], "relaxed_in": "r²SCAN", "starting_structure": "a guess, made by putting other elements into another crystal's structure, and relaxing or resizing it with learned potentials"}, "values": {"r²SCAN_gap_without_the_coupling_eV": 4.95, "r²SCAN_gap_with_the_coupling_eV": 4.95, "valence_top_at": "near k = (0.17, −0.5, 0.5)", "conduction_bottom_at": "Γ", "valence_spin_splitting_meV": 0, "valence_spin_splitting_coefficient_α_eV_Å": 0, "conduction_spin_splitting_meV": 0, "conduction_spin_splitting_coefficient_α_eV_Å": 0}, "ground_state": {"method": "r²SCAN", "program": "dft", "energy_above_hull_meV_per_atom": 0, "magnetic_order": "none"}, "notes_on_the_results": {"notes": ["Without the coupling, neither edge is a threefold level that lies clear of the other bands, so no split-off energy is given."]}, "run_times": {"this_property": ["r²SCAN+SOC single point with band energies (34 atoms, 24 k-points, with a search for the band edges over many further k-points): 83 s on 16 vCPUs (Intel Xeon)."]}}